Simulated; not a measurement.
{"material": "amorphous Al₅₀Ba₂₄Hf₁₈La₈ oxynitride with 22% N", "nominal_atomic_percent": {"Al": 21.51, "Ba": 10.33, "Hf": 7.74, "La": 3.44, "N": 12.53, "O": 44.44}, "how_its_cells_were_made": "The learned potential PET-MAD-S 1.6 cooled 6 melts of about 99 atoms (starting temperature 3500 to 4500 K) at 76 to 99 K/ps, with its pressure corrected to DFT's, to 45% of their starting temperature, and then to 300 K in a few ps. VASP, in r²SCAN+rVV10 without spin, then relaxed each glass's atoms and volume at 0 K. Springs kept the hot anions from pairing. So fast a quench leaves more disorder than a real glass has, and the composition may really crystallise or unmix.", "cell": "Number 3 of 6. One cell's values scatter about the glass's.", "atoms_in_the_cell": {"Al": 21, "Ba": 11, "Hf": 7, "La": 3, "N": 12, "O": 43}, "structure": {"method": "A learned potential's quench, last relaxed in r²SCAN+rVV10 by our DFT code.", "cubic_cell_side_angstrom": 11.301, "positions_angstrom": {"Al": [[0.7, 3.39, 0.65], [0.64, 0.8, 10.65], [10.27, 1.7, 7.62], [4.19, 6.54, 4.11], [10.61, 2.8, 4.82], [3.34, 1.75, 0.41], [10.65, 10.88, 5.2], [7.06, 6.9, 2.19], [7.76, 10.25, 2.92], [9.67, 6.64, 6.56], [9.74, 9.7, 7.84], [1.68, 0.67, 4.9], [5.66, 5.73, 10.98], [6.29, 2.52, 0.39], [2.57, 11.05, 2.25], [0.57, 7.58, 8.37], [3.02, 8.81, 9.32], [1.46, 9.95, 0.38], [9.51, 7.97, 3.68], [7.93, 2.16, 3.13], [3.0, 4.15, 9.99]], "Ba": [[4.3, 4.02, 2.5], [2.21, 3.73, 5.9], [4.44, 6.29, 7.5], [4.07, 10.3, 6.57], [8.7, 0.78, 10.33], [9.51, 8.26, 0.04], [1.36, 8.14, 4.27], [7.11, 8.0, 8.35], [5.44, 9.67, 0.17], [1.65, 6.48, 0.77], [7.3, 0.72, 6.06]], "Hf": [[6.29, 8.49, 4.79], [1.08, 11.14, 7.72], [7.63, 4.16, 8.65], [10.21, 5.18, 3.21], [4.95, 2.58, 8.48], [8.32, 4.27, 0.86], [5.02, 0.6, 3.08]], "La": [[10.43, 0.31, 2.12], [10.85, 4.65, 8.84], [7.01, 4.83, 4.96]], "N": [[7.81, 8.36, 3.16], [6.19, 10.46, 3.87], [8.32, 5.6, 2.38], [0.18, 1.21, 8.95], [8.01, 2.28, 1.26], [2.16, 0.36, 0.42], [9.0, 3.38, 4.08], [3.05, 0.78, 3.73], [6.28, 4.34, 0.66], [9.99, 11.29, 6.87], [11.28, 1.11, 4.3], [5.0, 1.49, 1.15]], "O": [[0.13, 9.29, 8.21], [9.63, 6.54, 4.81], [3.67, 2.51, 10.16], [10.86, 4.51, 1.38], [3.39, 4.08, 8.24], [2.83, 6.38, 3.06], [10.75, 7.2, 2.61], [0.33, 4.16, 4.23], [6.49, 2.5, 9.83], [6.5, 9.55, 6.43], [6.78, 6.83, 5.93], [10.18, 9.55, 4.13], [8.71, 9.75, 9.27], [6.22, 3.66, 7.26], [11.16, 10.49, 11.15], [11.17, 6.82, 9.8], [6.31, 5.6, 9.33], [8.75, 5.37, 7.45], [8.54, 0.5, 3.55], [8.94, 4.58, 10.23], [0.04, 6.37, 7.13], [2.57, 10.43, 8.74], [5.16, 0.98, 7.54], [1.25, 9.85, 2.17], [2.14, 1.18, 6.54], [1.28, 4.21, 10.42], [8.86, 2.52, 8.29], [2.34, 3.06, 1.2], [6.42, 7.18, 0.52], [4.26, 8.03, 5.05], [9.28, 8.27, 6.96], [11.06, 1.94, 0.38], [10.92, 2.96, 6.59], [8.43, 10.38, 1.27], [3.87, 5.47, 10.8], [2.38, 8.69, 10.96], [2.31, 7.59, 8.28], [1.1, 10.37, 5.63], [5.75, 6.53, 3.3], [6.24, 2.24, 3.79], [4.09, 10.26, 2.06], [4.73, 8.67, 9.16], [4.37, 5.07, 5.08]]}}, "density": {"method": "The volume that VASP's r²SCAN+rVV10 gave after the learned potential's quench.", "known_error": "It was 4% from the measured density (root mean square) in 45 oxide glasses and dense films.", "g_per_cm3": 5.29}, "thermal_conductivity": {"method": "Calculated by the harmonic theory of Allen and Feldman, in r²SCAN+rVV10 without spin, by our plane-wave PAW DFT code. That relaxed the cell's atoms again at its volume, to 0.003 eV/Å, and found its force constants by perturbation theory, at 500 eV and Γ. They were interpolated to 4×4×4 wavevectors, with the long-ranged forces of the Born charges. A mode's diffusivity sums its couplings to the others by the heat flux, and we gave that sum's delta function a Gaussian's standard deviation of 1.2 meV, which is four spacings of the lower half of the modes. The modes have Bose–Einstein statistics, and the structure is frozen at every temperature. Anharmonicity, the long free paths of sound waves, any electrons' heat and a film's interfaces are left out.", "known_error": "It usually reads low, and it failed its check on films. For about 55 bulk oxide glasses at room temperature, it gave a median 0.8 of the measured value, and 0.65 to 1.1 for eight in ten. About a quarter of those were measured as diffusivities, which we multiplied by our own heat capacities. For 19 oxide and nitride films the median was 0.8 too, but that range was 0.5 to 1.6, and it predicted the changes between one laboratory's films no better than assuming none. In–Zn and In–Ga–Zn oxides read 0.45 to 0.75, and no oxide of Hf or Zr could be checked. Other temperatures are nearly unchecked, and the cold values can be much lower still, as Si₃N₄'s was at 100 K.", "at_300_k_w_per_m_k": 0.588, "along_x_y_and_z_at_300_k_w_per_m_k": [0.601, 0.568, 0.596], "by_temperature_w_per_m_k": {"100 K": 0.304, "150 K": 0.41, "200 K": 0.489, "250 K": 0.546, "300 K": 0.588, "400 K": 0.643, "500 K": 0.674, "600 K": 0.694}}, "dielectric_response": {"method": "Perturbation theory in r²SCAN+rVV10 by our DFT code, on a shifted 2×2×2 mesh, with the ions' part from the harmonic modes at Γ. One soft mode can dominate that part in a cell.", "known_error": "These weren't themselves checked against measurements. In 356 oxide cells both constants were a median 2% above those of a method in VASP, whose static constant erred by about 25% against measured oxides. That one was 1.6 to 1.8 times too high for five of nine films with much La or Zr, and only 0.4 to 0.6 of the four highest measured constants, those of Nb₂O₅, SrTa₂O₆, LaLuO₃ and a bismuth borate.", "electronic_dielectric_constant": 3.68, "static_dielectric_constant": 14.0, "mean_born_charges_e": {"Al": 2.53, "Ba": 2.76, "Hf": 4.21, "La": 4.01, "N": -2.5, "O": -2.21}}, "run_times": ["r²SCAN+rVV10 relaxation, perturbation theory with a field and Allen–Feldman sums in our DFT code (97 atoms): 615 s on 16 vCPUs (AMD EPYC)."]}